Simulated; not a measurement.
{"formula": "V5Si3", "space_group": "P6_3/mcm", "property": "dilute substitutional solute", "of": {"solute": "P"}, "method": {"name": "r²SCAN supercell, relaxed in a fixed cell and corrected for its strain", "program": "dft", "known_error": "In pure non-magnetic metals, plain r²SCAN missed 22 measured heats of solution by 0.13 eV on average and up to 0.5, 32 changes of volume by 0.6 Å³ and up to 3.8, with transition metals' the worst, and 18 bindings with a vacancy by 0.07 eV and up to 0.2, and all three heats at saturation were 0.3 to 0.7 eV too high; no compound was checked; no magnet was checked in this functional."}, "notes": ["One atom of P took the place of one of Si or V in a ferrimagnetic supercell of 96 atoms that repeats every 9.6 Å, and the atoms were relaxed in the fixed cell. Each of three unlike sites was calculated.", "An element's sites are numbered in the order in which the structure lists them.", "The remaining notes are on the crystal's structure and ground state.", "A real form can lie above another if it is made at high pressure or temperature. DFT can also misrank two forms, as r²SCAN puts rutile above anatase, and hcp Co above bcc.", "r²SCAN can give a metal moments that are too large, or that the real one lacks, and can choose the wrong order."], "caution": "The crystal's structure or ground state is in some doubt; see the notes after the results.", "structure": {"cell": {"a": 7.106, "c": 4.802}, "sites": [["V", "4d", "1/3", "2/3", 0], ["V", "6g", 0.2463, 0, 0.25], ["Si", "6g", 0.6047, 0, 0.25]], "relaxed_in": "r²SCAN", "starting_structure": "a calculated one from the Materials Project"}, "values": {"replaces": "Si", "heat_of_solution_from_its_element_eV": -1.72, "chemical_potential_of_the_replaced_atom_for_that_heat_from_its_element_eV": -0.92, "heat_of_solution_at_saturation_eV": 0.35, "change_of_volume_Å3_per_solute_atom": -1.7}, "ground_state": {"method": "r²SCAN", "program": "dft", "energy_above_hull_meV_per_atom": 45, "magnetic_order": "ferrimagnetic", "kind_of_order_is_decided_in_this_method": false}, "notes_on_the_results": {"notes": ["Its heat of solution on Si is −1.72 eV, counted from black P (space group Cmce; measured enthalpies usually start from red P or else from white P, which lies higher), so dissolving it gives off heat. That is for the growth of the host that favours the solute most, with a chemical potential, counted from the element at 0 K, of −0.92 eV for Si, in equilibrium with solid V₃Si from the Materials Project. The heat would be −0.20 eV on V2 and 1.58 eV on V1, in the growth that favours each. So those differences needn't be site preferences. The P prefers the site of Si to that of V2 by 1.75 eV where the host is grown poorest in Si, and the site of Si to that of V2 by 1.14 eV where it is poorest in V. At saturation the heat on Si is 0.35 eV, with chemical potentials, counted from the elements at 0 K, of −2.07 eV for P and −0.92 eV for Si, in equilibrium with solid V₃Si from the Materials Project and solid V₁₀Si₆P (structure by analogy). That heat depends on how stable solid V₁₀Si₆P really is, for which only a predicted structure was used. The higher the heat at saturation, the less dissolves.", "With the P on Si, relaxing moves the nearest atoms: 9 V by 0.03 Å inwards on average; 2 Si by 0.07 Å outwards. The P ends 0.05 Å off the site, and as nearest neighbours has 9 V at 2.41 to 2.57 Å and 2 Si at 2.91 Å. By the cell's stress and the host's bulk modulus, each atom of P would shrink the crystal by 1.7 Å³, or 13% of a mean atom's volume. The P has next to no moment. It changes the crystal's net moment by +0.17 μB.", "On V1 the P would change the volume by −0.8 Å³, and has 4 V at 2.30 to 2.56 Å and 6 Si at 2.35 to 2.86 Å.", "With the P on V2, a check fails. It changes the moments of atoms over 5.2 Å away by up to 0.4 μB, so the supercell has left the crystal's magnetic state. That bears only on a much dearer site's figure.", "No site between the atoms was calculated. Each cell was relaxed again after the P had been pushed 0.3 Å off its place, so that no symmetry could hold it. That lowered the cell's energy by 1.03 eV for the lone P on V2 and 0.12 eV for the lone P on V1, and the results above are for those forms. A lower form may still have been missed. Zero-point motion and the entropy of vibrations are left out.", "The remaining notes are on the crystal's structure and ground state.", "The crystal lies 45 meV per atom above another structure of this formula, a measured one (COD 1539602) in space group I4/mcm.", "The magnetic order is undecided, since the lowest states are too close to rank with confidence."]}, "run_times": {"this_property": ["Choice of a supercell: 2 s on 16 vCPUs (AMD EPYC).", "r²SCAN single point (16 atoms, 900 k-points, spin-polarised): 22 s on 16 vCPUs (AMD EPYC).", "r²SCAN single point, 5 runs (spin-polarised): from 17 s (16 atoms, 900 k-points) to 9.5 min (96 atoms, 150 k-points) on 16 vCPUs (AMD EPYC), summing to 26 min.", "r²SCAN single point, 2 runs (96 atoms, 150 k-points, spin-polarised): 16 to 21 min each on 32 vCPUs.", "r²SCAN relaxation in a fixed cell, 11 runs (96 atoms, 3×3×3 k-mesh, spin-polarised): from 2.6 min (3 steps) to 19 min (12 steps) on 16 vCPUs, summing to 78 min.", "Together these used 47 vCPU-hours.", "Its runs, timed or not, include those on the perfect crystal, but not any shared ones behind its elements' energies and its competing phases."]}}